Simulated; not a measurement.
{"formula": "Pd2HfIn", "space_group": "Fm-3m", "property": "relaxed structure and ground state", "method": {"name": "r²SCAN+D3", "program": "dft", "in_general": "The crystal is relaxed with density functional theory in a plane-wave PAW code, using r²SCAN+D3, with spin. That is r²SCAN, a meta-GGA functional, with the D3(BJ) correction for dispersion forces. DFT starts from a learned potential's guess (PET-MAD or PET-OMat) where that lies near the starting structure, and from the starting structure too where the guess goes far. A few collinear magnetic orders are tried wherever a moment survives, and the relaxation keeps the starting symmetry unless such an order lowers it. All this is at 0 K, for perfectly ordered crystals, without zero-point energy, spin–orbit coupling or a Hubbard U. D3 adds an attraction between pairs of atoms, whose strength goes by their elements and their numbers of neighbours. It is used with Becke–Johnson damping and without its three-body term. D4 has one, but its pair terms differ too, since they depend on charges and have other fitted numbers. In the binding between layers, chains or molecules, that difference outweighed the triples in about half of 38 crystals that we compared. For some elements the pairs' strength can change abruptly with the number of neighbours, which put steps of up to 75 meV per atom in the energies of their measured crystals as we scaled the cells. Such steps turned up with Cr, Mn, Fe, Co, Ni, Ge, Mo, Tc, Ru, Pd, In, Sn, W, Re, Tl and Pb, though seldom with some of them."}, "notes": ["The dispersion term of r²SCAN+D3 can change abruptly with an atom's number of neighbours. As we scaled measured crystals' cells, this put steps of up to 2 meV per atom in the energies of some with Pd, and of up to 5 meV per atom in the energies of some with In. We didn't check this crystal or its elements' references for such a step. One could make its cell and energy wrong."], "structure": {"cell": {"a": 6.513}, "sites": [["Pd", "8c", 0.25, 0.25, 0.25], ["Hf", "4a", 0, 0, 0], ["In", "4b", 0.5, 0.5, 0.5]], "relaxed_in": "r²SCAN+D3", "starting_structure": "a calculated one from the Materials Cloud three-dimensional crystals database, as copied in the data set Massive Atomic Diversity", "before_relaxation": {"space_group": "Fm-3m", "cell": {"a": 6.502}, "sites": [["Pd", "8c", 0.25, 0.25, 0.25], ["Hf", "4a", 0, 0, 0], ["In", "4b", 0.5, 0.5, 0.5]]}}, "values": {"volume_Å3_per_atom": 17.26, "density_g_per_cm3": 12.17, "formation_energy_eV_per_atom": -0.746, "band_gap_eV": 0.0, "magnetic_order": "none"}, "notes_on_the_results": {"notes": ["Relaxed Pd₂HfIn: space group Fm-3m, 4 atoms in the primitive cell, 17.26 Å³ per atom, 12.17 g/cm³", "Neighbours: Pd has 4 Hf at 2.82 Å, 4 In at 2.82 Å and 6 Pd at 3.26 Å. Hf has 8 Pd at 2.82 Å and 6 In at 3.26 Å. In has 8 Pd at 2.82 Å and 6 Hf at 3.26 Å.", "Formation energy: −0.746 eV per atom, from fcc Pd (space group Fm-3m, ferromagnetic in r²SCAN+D3, unlike the real metal; the moments lower it by about 10 meV per atom), hcp Hf (space group P6_3/mmc) and fcc In (space group Fm-3m, not its usual form).", "Magnetism: no moments. No lower state came from starting with parallel or opposed spins.", "Band gap (r²SCAN+D3): none, so it is a metal. The density of states at the Fermi level, averaged over about 0.1 eV, is 0.54 per eV per atom."]}, "run_times": {"this_calculation": ["r²SCAN+D3 single point, 7 runs: from 3 s (4 atoms, 8×8×8 k-mesh, light settings) to 9 s (8 atoms, 256 k-points, spin-polarised, light settings) on 4 vCPUs (AMD EPYC), summing to 36 s.", "r²SCAN+D3 relaxation, 2 runs (4 atoms): 6 s (8×8×8 k-mesh, 5 steps) and 9 s (15×15×15 k-mesh, 3 steps) on 4 vCPUs (AMD EPYC).", "r²SCAN+D3 single point with band energies (4 atoms, 9×9×9 k-mesh, bands at 108 k-points): 6 s on 4 vCPUs (AMD EPYC).", "s-dftd3, D3 dispersion energies at several volumes (4 atoms): 1 s on 4 vCPUs (Intel Xeon).", "Together these used 3.9 vCPU-minutes."]}}